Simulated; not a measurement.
{"step": "BH3* → BH2* + H*", "face": "Ru(10-11)", "about": "Part of a network of reactions for the thermal atomic layer deposition of Ru on itself. The slab was cut from the crystal at rev-vdW-DF2's lattice (a = 2.711, c = 4.276 Å), and is 6.5 Å thick, with its lowest 50% of atoms held. In rev-vdW-DF2 its surface energy is 10% above that of the lowest face that was tried, (0001). In rev-vdW-DF2's tests of this slab with Cl, CO and an adatom, a finer k-mesh than the energies' moved an energy of adsorption by up to 0.02 eV (1.0%), a wider cell (where the site was the same) by 0.008 eV (0.4%), and more held layers by 0.09 eV (4.8%), where the percentages are of those energies' mean size.", "method": "Plane-wave PAW DFT in our DFT code. rev-vdW-DF2 made the structures and vibrations, from starts that learned potentials proposed, and r²SCAN+rVV10, optB88-vdW and RPBE are single points on those structures. optB88-vdW is close kin to rev-vdW-DF2, so their agreement shows little, and RPBE has no dispersion, so it binds large fragments too weakly. A star marks what is adsorbed. Each fragment is alone in its cell on a clean face, where a film that grows is crowded and rough. Energies are electronic, with no zero-point energy unless they say so. The slab is Ru56, with its lowest 28 atoms held, in a cell of 0.93 nm² by 22.5 Å, with a dipole correction. Its k-mesh is 2×2 shifted for structures and 3×3 for energies, which are extrapolated from a Gaussian smearing of 0.2 eV. Each energy had a search for lower electronic states. rev-vdW-DF2's also tested for a magnet, and the other methods have spin only where it found one. Wavenumbers are with the slab held still, so by the reduced mass the stretch of a bond to one of its atoms is too low, by up to about half where that atom is much the lighter. Reactants and products are each at their lowest found, and apart, from runs that aren't among those timed here. Free molecules and solids were relaxed in rev-vdW-DF2 too, in cells and meshes of their own, and each method has one cutoff for them and the slab. Atoms count as bonded within 1.22 times the sum of their covalent radii plus 0.1 Å, and hollows of different stacking aren't told apart.", "search": "The learned potential PET-MAD began 18 scans and 40 guesses with the bonds half made, and refined the lowest, which it also tried at 24 other places. Another learned potential climbed from 32 copies of the lowest tops. DFT tried 3 of the lowest paths, and a lower one may exist. Moves between sites and conformers are taken to be faster than the step. One calculator jumped between all these structures, which is the likely cause of any warning on its trajectory's energy.", "known_errors": ["Against 15 barriers of small molecules on Ru, Rh, Ir and NiAl, derived from measurements (three are those of functionals that match molecular beams, one of them RPBE), the mean absolute error was 0.41 eV (46% of the mean size) in rev-vdW-DF2, 0.50 (55%) in r²SCAN+rVV10, 0.35 (39%) in optB88-vdW and 0.16 (18%) in RPBE. On average rev-vdW-DF2 put the 7 from the gas 0.56 eV (77%) too low, the 5 splittings on the surface 0.29 eV (31%) too low and the 3 recombinations 0.28 eV (22%) too high. In rev-vdW-DF2, 29 differences between them of over 0.2 eV (0.87 on average) were 58% off, and 86% had the right sign. So rev-vdW-DF2 missed our pass mark (0.2 eV and 25%, with differences under 50% off and 85% right in sign). RPBE met it. Trends between faces are barely tested. No measured case had a halogen, a precursor or a large ligand, or was on Mo or a silicide.", "A random 162 steps were searched again on PET-MAD alone, about three times as hard and from another seed. In rev-vdW-DF2 its top was over 0.1 eV lower (about 14% of a typical barrier) in 24, and that much higher in 11. Only 10 of the lower ones were converged saddles that lead to the products, and those were at most 0.5 eV lower.", "As a test of the program alone, VASP made r²SCAN+rVV10 single points on the same structures for 1099 steps of smaller fragments without spin. Its barriers differed from our DFT code's by a mean 0.004 eV (0.6% of their mean size), and by at most 0.03."], "outcome": "The top is a saddle that was converged on DFT's forces, with a negative curvature along its mode. DFT relaxations from its two sides gave the structures before and after it. Those could stop at 0.05 eV/Å, so either may be a shelf and no true minimum.", "top_above_the_reactants_eV": {"rev-vdW-DF2": 0.16, "r²SCAN+rVV10": 0.12, "optB88-vdW": 0.24, "RPBE": 0.21, "range": "0.12 eV, 66% of their mean size (0.12 eV without RPBE)"}, "top_above_the_free_molecule_eV": {"rev-vdW-DF2": -2.85, "r²SCAN+rVV10": -3.18, "optB88-vdW": -2.55, "RPBE": -2.21, "range": "0.97 eV, 36% of their mean size (0.63 eV without RPBE)", "signs": "agree"}, "reaction_energy_eV": {"rev-vdW-DF2": -0.38, "r²SCAN+rVV10": -0.48, "optB88-vdW": -0.26, "RPBE": -0.3, "range": "0.22 eV, 62% of their mean size (0.22 eV without RPBE)", "signs": "agree"}, "rates": {"about": "By transition-state theory, at kT/h over the highest in free energy of the top and the two sides, with no tunnelling, diffusion or count of equivalent paths. Where two fragments meet, a constant is per site, and is to be multiplied by both coverages. The adsorbate's atoms vibrate harmonically on a rigid slab, with imaginary modes and those under 50 cm⁻¹ raised to that, which understates the entropy of what is loosely bound.", "°C": [200, 300, 400], "forward": {"rev-vdW-DF2_zero_point_change_to_the_top_eV": -0.12, "rev-vdW-DF2_prefactor_over_the_top_at_300_°C_per_s": "2.0e+13", "log10_rate_constant_per_s": {"rev-vdW-DF2": [12.8, 12.9, 13.1], "r²SCAN+rVV10": [13.0, 13.1, 13.1], "optB88-vdW": [11.9, 12.2, 12.5], "RPBE": [12.2, 12.5, 12.7], "range": [1.1, 0.9, 0.6], "range_without_RPBE": [1.1, 0.9, 0.6]}}, "backward": {"rev-vdW-DF2_zero_point_change_to_the_top_eV": -0.01, "rev-vdW-DF2_prefactor_over_the_top_at_300_°C_per_s": "1.2e+13", "log10_rate_constant_per_s": {"rev-vdW-DF2": [7.4, 8.4, 9.1], "r²SCAN+rVV10": [6.5, 7.7, 8.5], "optB88-vdW": [7.7, 8.7, 9.4], "RPBE": [7.6, 8.6, 9.3], "range": [1.2, 1.0, 0.9], "range_without_RPBE": [1.2, 1.0, 0.9]}}, "from_the_gas": {"about": "Of an ideal gas that is trapped at every collision, and then either leaves or takes this step, on 15 sites a nm².", "collisions_per_site_and_s_at_10_Pa": [22000.0, 20000.0, 18000.0], "log10_chance_per_collision": {"rev-vdW-DF2": [0.0, 0.0, 0.0], "r²SCAN+rVV10": [0.0, 0.0, 0.0], "optB88-vdW": [0.0, 0.0, 0.0], "RPBE": [0.0, 0.0, 0.0], "range": [0.0, 0.0, 0.0], "range_without_RPBE": [0.0, 0.0, 0.0]}}}, "in_rev-vdW-DF2": {"apart": {"BH3*": "B to 3 Ru; H to 1 Ru (×3)", "BH2*": "B to 4 Ru; H to 1 Ru (×2)", "H*": "H to 3 Ru"}, "along_the_path": {"before": {"eV_against_the_top_on_the_structures_mesh": -0.01, "parting_B1–H4_Å": 1.45, "bonded": "B to 4 Ru; H to 1 Ru (×3)"}, "top": {"eV_against_the_top_on_the_structures_mesh": 0.0, "parting_B1–H4_Å": 1.65, "bonded": "B to 4 Ru; H to 1 Ru (×3)"}, "after": {"eV_against_the_top_on_the_structures_mesh": -0.44, "parting_B1–H4_Å": 3.01, "bonded": "B to 4 Ru; H to 1 Ru (×2); H to 3 Ru"}}, "at_the_top": {"bonds_to_the_slab_Å": {"B1–Ru(s)": [2.14, 2.18, 2.22, 2.4], "H2–Ru(s)": [1.98], "H3–Ru(s)": [1.87], "H4–Ru(s)": [1.66]}, "own_bonds_Å": {"B1–H2": 1.29, "B1–H3": 1.32}, "bader_charge_e": -0.31, "bader_charges_e": {"B1": 0.68, "H2": -0.44, "H3": -0.4, "H4": -0.16}, "work_function_eV": {"clean": 5.2, "with_it": 5.04}, "d_band_centre_of_the_bonded_atoms_when_clean_eV": -1.38, "largest_move_of_a_slab_atom_Å": 0.08, "wavenumbers_cm-1": "423i 263 319 398 433 563 632 679 1076 1747 1791 1954", "structure_Å": "B1 0.00 0.00 1.01; H2 -0.89 0.51 1.78; H3 0.50 -1.11 1.51; H4 1.24 1.01 1.38; Ru(s) 1.17 1.25 -0.26; Ru(s) 1.14 -1.46 -0.21; Ru(s) -1.52 1.24 0.05; Ru(s) -1.56 -1.51 -0.01"}}, "notes": ["No barrier was sought between the gas and its adsorbed state."], "run_times": ["a search for a fragment's poses with the learned potential PET-MAD (60 atoms): 140 s on 16 vCPUs (AMD EPYC).", "a search for a step's saddles with the learned potential PET-MAD (60 atoms): 477 s on 16 vCPUs (Intel Xeon).", "rev-vdW-DF2 search for a saddle and its ends in our DFT code, with the learned potential PET-MAD choosing the steps (60 atoms): 419 s on 16 vCPUs (AMD EPYC).", "rev-vdW-DF2 relaxation of a slab in our DFT code (56 atoms): 27 s on 16 vCPUs (AMD EPYC).", "rev-vdW-DF2 single point on a slab in our DFT code, with a search for lower electronic states, 3 runs (56 to 60 atoms): 19 to 218 s each on 16 vCPUs (AMD EPYC).", "r²SCAN+rVV10 single point on a slab in our DFT code, with a search for lower electronic states, 2 runs (56 to 60 atoms): 107 to 134 s each on 16 vCPUs (AMD EPYC).", "optB88-vdW single point on a slab in our DFT code, with a search for lower electronic states, 2 runs (56 to 60 atoms): 34 to 45 s each on 16 vCPUs (AMD EPYC).", "RPBE single point on a slab in our DFT code, with a search for lower electronic states, 2 runs (56 to 60 atoms): 65 to 87 s each on 16 vCPUs (Intel Xeon).", "searches for saddles and their ends with a learned potential, and not DFT (60 atoms): 11 s on one shared H100.", "rev-vdW-DF2 force constants of an adsorbate by finite differences in our DFT code (60 atoms): 224 s on 16 vCPUs (AMD EPYC)."]}